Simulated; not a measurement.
{"formula": "La5Al", "space_group": "Cmmm", "property": "relaxed structure and formation energy", "method": {"name": "r²SCAN", "program": "dft", "known_error": "On alloys and other crystals with few anions or none in our tests, it missed measured formation enthalpies by 0.05 eV per atom and volumes by 1.5% on average. Its competing phases and elements may have used any of our builds. Put on one zero, their energies agreed within 0.13 meV per atom in nine of ten, but about one magnetic run in fifty ended in another state."}, "notes": ["A learned potential took the relaxation's first steps, and DFT finished it. No distortion of lower symmetry was looked for, except any that an order of spins or orbitals brings, so the crystal may be unstable against one.", "The hull is built from a list of measured and predicted phases of these elements, in the same method. Most of those were relaxed by a learned potential and then loosely by DFT, which in a few left the potential's cell as it was.", "The states at the Fermi level are averaged over about 0.1 eV.", "A label such as La1 counts that element's sites, in the structure's order.", "The formation energy is relative to double hcp La and fcc Al."], "caution": "Some of these results are doubtful; see the notes after them.", "structure": {"cell": {"a": 4.982, "b": 15.964, "c": 4.97}, "sites": [["La", "2a", 0, 0, 0], ["La", "4i", 0, 0.3481, 0], ["La", "4j", 0, 0.1654, 0.5], ["Al", "2c", 0.5, 0, 0.5]], "relaxed_in": "r²SCAN", "before_relaxation": {"source": "a calculated one from the Alexandria database", "space_group": "Cmmm", "cell": {"a": 5.005, "b": 15.767, "c": 4.967}, "sites": [["La", "2a", 0, 0, 0], ["La", "4i", 0, 0.3468, 0], ["La", "4j", 0, 0.1645, 0.5], ["Al", "2c", 0.5, 0, 0.5]]}}, "values": {"formation_energy_eV_per_atom": -0.111, "energy_above_hull_meV_per_atom": 62, "cohesive_energy_eV_per_atom": 3.99, "band_gap_eV": 0.0, "states_at_fermi_level_per_eV_per_atom": 1.17, "unenhanced_sommerfeld_coefficient_mJ_per_K2_per_mol_of_atoms": 2.75, "density_g_per_cm3": 6.06, "volume_Å3_per_atom": 32.94, "magnetic_order": "none", "dimensions_of_bonding": 3, "is_polar": false, "nearest_neighbours_Å": {"La–Al": 3.47, "La–La": 3.48}, "neighbours": {"La1": "8 La (4 at 3.48 and 4 at 3.63 Å) and 4 Al at 3.52 Å [cuboctahedron]", "La2": "2 Al at 3.47 Å and 10 La at 3.48 to 4.00 Å [cuboctahedron]", "La3": "10 La at 3.53 to 3.83 Å and 2 Al at 3.63 Å [cuboctahedron]", "Al": "12 La (4 at 3.47, 4 at 3.52 and 4 at 3.63 Å) [cuboctahedron]"}, "lowest_mixture_of_other_formulas": [{"formula": "La3Al", "space_group": "P6_3/mmc", "share_of_atoms": 0.667, "formation_energy_eV_per_atom": -0.259, "structure_is_from": "the Materials Project"}, {"formula": "La", "share_of_atoms": 0.333}], "energy_above_that_mixture_meV_per_atom": 62}, "notes_on_the_results": {"notes": ["Another structure of this formula, one from Alexandria in space group Cm, lies 10 meV per atom below the crystal. That structure has a formation energy of −0.120 eV per atom and 34.9 Å³ per atom, and is listed with 6 atoms in its primitive cell. On its own mesh of k-points, that structure's gap is zero in r²SCAN.", "No lower state came from starting with parallel or opposed spins."]}, "run_times": {"relaxation_and_ground_state": ["The learned potential PET-MAD, first guess at the structure, which DFT may not use (6 atoms): 12 s on 4 vCPUs (AMD EPYC).", "r²SCAN single point, 16 runs (6 atoms): from 5 s (200 k-points, light settings) to 35 s (200 k-points, spin-polarised, light settings) on 4 vCPUs, summing to 5.2 min.", "r²SCAN relaxation (6 atoms, 216 k-points, 5 steps): 16 s on 4 vCPUs (AMD EPYC).", "r²SCAN single point with band energies (6 atoms, 216 k-points, bands at 202 k-points): 10 s on 16 vCPUs (AMD EPYC).", "Together these used 25 vCPU-minutes."]}}